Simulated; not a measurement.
{"formula": "Ta2VPt", "space_group": "Ama2", "property": "orbital make-up of the electronic states", "method": {"name": "r²SCAN, with Löwdin's projections of the states", "program": "our DFT code", "known_error": "In our tests on 61 crystals, our DFT code and VASP agreed within 0.05 eV on a centre and 1 point on a share nine times in ten, but another choice of orbitals often changes a share by 10 to 60% of itself, and typically moves a centre by 0.1 eV, or by 0.3 for an early metal's d and 0.7 for a metal's p."}, "notes": ["Our DFT code projects the states on free atoms' orbitals, made orthogonal by Löwdin's method, and our own script averages over energy, so counts and shares are approximate.", "A shell's centre is the mean energy of the middle 80% of its filled states, over all its element's atoms, and its marks are the means around their 10% and 90% points. Its count includes its share of the bonds, so a formally empty shell has one too.", "Energies are from the Fermi level, and states are counted down to −12 eV, or −17 for Ta 5d and V 3d. A shell may have gaps between its marks, so its centre is a mean and needn't be a level. Weight in a distant band can pull a mark far out, and the centre too.", "Densities of states are of both spins, and are converged to about 5%, except beside narrow peaks and in dips. Those at the Fermi level are averaged over about 0.1 eV, so beside a steep edge they take in its tail.", "The rest of the states lies in shells that aren't named, such as most elements' outer s, or in no orbital, as between the atoms. Most metals' empty p shells aren't projected on, so their neighbours' counts and shares take in part of that weight.", "These states are calculated without spin–orbit coupling, which would split Pt 5d and Ta 5d.", "The remaining notes are on the crystal's structure and ground state.", "r²SCAN can give a metal moments that are too large, or that the real one lacks, and can choose the wrong order."], "caution": "The crystal's structure or ground state is in some doubt; see the notes after the results.", "values": {"filled_shells": {"Ta 5d": {"electrons_per_atom": 4.1, "centre_eV": -2.67, "lower_mark_eV": -5.6, "upper_mark_eV": -0.8}, "V 3d": {"electrons_per_atom": 3.9, "centre_eV": -1.69, "lower_mark_eV": -4.5, "upper_mark_eV": -0.4}, "Pt 5d": {"electrons_per_atom": 8.7, "centre_eV": -4.74, "lower_mark_eV": -5.7, "upper_mark_eV": -2.6}}, "states_at_the_fermi_level_per_eV_per_atom": 0.82, "mean_states_per_eV_per_atom_in_ranges_from_the_fermi_level": {"−1.5 to 0 eV": 0.81, "−0.3 to 0 eV": 0.56, "0 to 0.3 eV": 1.17, "0 to 1.5 eV": 0.86}, "shares_at_the_fermi_level_percent": {"Ta 5d": 42, "V 3d": 38, "Pt 5d": 10, "the rest": 10}, "states_at_the_fermi_level_per_eV_per_atom_of_its_element": {"Ta 5d": 0.68, "V 3d": 1.23, "Pt 5d": 0.34}}, "structure": {"cell": {"a": 5.113, "b": 7.153, "c": 7.088}, "sites": [["Ta", "4a", 0, 0, 0], ["Ta", "4b", 0.25, 0.1259, 0.3869], ["V", "4b", 0.25, 0.3757, 0.1374], ["Pt", "4b", 0.25, 0.2538, 0.7585]], "relaxed_in": "r²SCAN", "starting_structure": "a calculated one from the Open Quantum Materials Database"}, "ground_state": {"method": "r²SCAN", "program": "our DFT code", "energy_above_hull_meV_per_atom": 10, "magnetic_order": "antiferromagnetic", "kind_of_order_is_decided_in_this_method": false}, "notes_on_the_results": {"notes": ["Within 1.5 eV of the Fermi level the density of states, per eV and atom and averaged over about 0.1 eV, is highest (1.31) at +0.20 eV. It stays above half of that from −0.08 to +1.18 eV. Within 1.5 eV of the Fermi level it is lowest (0.31) at +1.35 eV.", "The remaining notes are on the crystal's structure and ground state.", "The magnetic order is undecided, since the lowest states are too close to rank with confidence."]}, "run_times": {"this_property": ["Our DFT code, r²SCAN single point with density of states (8 atoms, 7×7×7 k-mesh, 13×13×13 k-mesh for the density of states, spin-polarised): 3.1 min on 16 vCPUs (Intel Xeon)."]}}